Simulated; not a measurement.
{"formula": "LaYSb2O8", "space_group": "I-4", "property": "band gap under pressure", "method": {"name": "r²SCAN, from cells of slightly less and more volume with the shape and atoms relaxed, at 0 K", "program": "dft", "known_error": "In our tests of r²SCAN on nine mostly stiff crystals without moments, the gap's dE/d ln V was on average 1.0 eV from the measured one and its dE/dP 7 meV per GPa, though a soft crystal's error per GPa can be many times that."}, "notes": ["The slopes leave out spin–orbit coupling, which can change them.", "The remaining notes are on the crystal's structure and ground state.", "The gap in r²SCAN is typically 20 to 30% too narrow, by our tests."], "structure": {"cell": {"a": 5.32, "c": 11.421}, "sites": [["La", "2a", 0, 0, 0], ["Y", "2c", 0, 0.5, 0.25], ["Sb", "2b", 0, 0, 0.5], ["Sb", "2d", 0, 0.5, 0.75], ["O", "8g", 0.1637, 0.2512, 0.4104], ["O", "8g", 0.1811, 0.7484, 0.8335]], "relaxed_in": "r²SCAN", "starting_structure": "a calculated one from the Alexandria database"}, "values": {"gap_slope_with_pressure_meV_per_GPa": 20.0, "gap_slope_with_log_volume_eV": -2.6, "least_direct_gap_slope_with_log_volume_eV": -3.59, "hydrostatic_bulk_modulus_GPa": 130}, "ground_state": {"method": "r²SCAN", "program": "dft", "energy_above_hull_meV_per_atom": 69, "band_gap_eV": 3.33, "band_gap_with_spin_orbit_eV": 3.31, "magnetic_order": "none"}, "notes_on_the_results": {"notes": ["With 2% less and more volume (steps of 0.02 in ln V), and the shape and atoms relaxed, the pressure changes by +2.70 and −2.50 GPa, which is a bulk modulus of 130 GPa. Each 1% of volume changes a by 0.26% and c by 0.47%.", "The r²SCAN gap changes by +50 meV when squeezed and by −54 meV when stretched, so dE/d ln V is −2.60 eV and dE/dP is 20.0 meV per GPa.", "The least direct gap changes by +71 meV when squeezed and by −73 meV when stretched, so its dE/d ln V is −3.59 eV and its dE/dP is 27.7 meV per GPa."]}, "run_times": {"this_property": ["r²SCAN relaxation in a fixed cell, 5 runs (12 atoms, 245 k-points): from 8 s (1 step) to 13 s (3 steps) on 16 vCPUs (AMD EPYC), summing to 48 s.", "r²SCAN single point with band energies, 3 runs (12 atoms, 75 k-points, bands at 26 k-points): 11 to 13 s each on 4 vCPUs, summing to 36 s.", "Together these used 15 vCPU-minutes."]}}